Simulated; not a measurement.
{"formula": "CaAl2", "space_group": "P6_3/mmc", "property": "electric field gradients and quadrupole couplings", "method": {"name": "r²SCAN", "program": "dft", "known_error": "In our tests on 74 crystals, 83 quadrupole couplings of various elements lay typically 10% from the measured ones, and within 25% four times in five, though small ones can be far off."}, "notes": ["The gradients are for atoms at rest. Vzz is the tensor's principal value of largest size. A coupling is the size of eQVzz/h, for the isotope's tabulated quadrupole moment Q (Stone, IAEA, INDC(NDS)-0833, 2021). A site's number counts its element's sites in the structure's order."], "caution": "Some of these results are doubtful; see the notes after them.", "structure": {"cell": {"a": 5.635, "c": 9.281}, "sites": [["Ca", "4f", "1/3", "2/3", 0.067], ["Al", "2a", 0, 0, 0], ["Al", "6h", 0.8313, 0.6626, 0.25]], "relaxed_in": "r²SCAN", "starting_structure": "a calculated one from the Alexandria database"}, "values": {"sites": {"Ca": {"Vzz_1e21_V_per_m2": 0.09, "asymmetry": 0.0, "isotope": "43Ca", "quadrupole_coupling_size_MHz": 0.089, "highest_NQR_line_MHz": 0.019}, "Al1": {"Vzz_1e21_V_per_m2": 1.21, "asymmetry": 0.0, "Vzz_axis": "along c", "isotope": "27Al", "quadrupole_coupling_size_MHz": 4.28, "highest_NQR_line_MHz": 1.28}, "Al2": {"Vzz_1e21_V_per_m2": -0.69, "asymmetry": 0.74, "Vzz_axis": "at right angles to c", "isotope": "27Al", "quadrupole_coupling_size_MHz": 2.43, "highest_NQR_line_MHz": 0.672}}}, "ground_state": {"method": "r²SCAN", "program": "dft", "energy_above_hull_meV_per_atom": 16, "magnetic_order": "none"}, "notes_on_the_results": {"notes": ["At Al1, a coarser mesh of k-points changes the gradient by 7%.", "By Löwdin's projections, Al1's p orbital along the axis of Vzz holds 0.64 electrons, and the two across it 0.82 each on average; Al2's p orbital along the axis of Vzz holds 0.84 electrons, and the two across it 0.74 each on average. These counts move charge from anions to cations, so they compare only between sites with like neighbours, and to about 0.03 electron. In our tests an imbalance of under 0.2 electron followed the gradient poorly.", "At Ca, a coarser mesh of k-points may change the gradient by up to a quarter, or by 0.04 × 10²¹ V/m² where it is small.", "The remaining notes are on the crystal's structure and ground state.", "The crystal lies 16 meV per atom above another structure of this formula, a measured one (COD 1010450) in space group Fd-3m."]}, "run_times": {"this_property": ["r²SCAN single point with electric field gradients (12 atoms, 1,008 k-points): 5 s on 16 vCPUs (AMD EPYC).", "r²SCAN single point with electric field gradients (12 atoms, 486 k-points): 10 s on 4 vCPUs (AMD EPYC).", "r²SCAN single point (12 atoms, 486 k-points): 12 s on 4 vCPUs (AMD EPYC).", "Together these used 2.8 vCPU-minutes."]}}